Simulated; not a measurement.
{"formula": "C14H10Au2CuN6", "space_group": "P2_1/c", "property": "electric field gradients and quadrupole couplings", "method": {"name": "r²SCAN+rVV10", "program": "dft", "known_error": "These runs use the DFT code's usual PAW data, as the ground state did."}, "notes": ["The gradients are for atoms at rest. Vzz is the tensor's principal value of largest size. A coupling is the size of eQVzz/h, for the isotope's tabulated quadrupole moment Q (Stone, IAEA, INDC(NDS)-0833, 2021). A site's number counts its element's sites in the structure's order.", "Spin–orbit coupling is left out, which can move the gradients at and beside Au. In our tests it moved some heavy elements' by next to nothing, and Bi's in Bi₂Se₃ by over half.", "The gradients are those of the magnetic state, whose order, uneven filling of the orbitals or slight distortion can give a site a gradient or an asymmetry that the structure's symmetry forbids. Where it makes a site's atoms differ, the largest is given. An NQR line leaves out the hyperfine field of that order, which would split it.", "Our tests had no ²H, and no ¹⁴N in a molecule. Where water or a CH₃, NH₃ or NH₄ group turns, a measured coupling is an average, and can be far smaller.", "The remaining notes are on the crystal's structure and ground state.", "Without a U, the gap in r²SCAN+rVV10 of a compound with moments on an open d shell can be several times too narrow.", "r²SCAN+rVV10 can choose the wrong magnetic order, or give one to a crystal that really has none."], "caution": "Some of these results are doubtful; see the notes after them.", "values": {"sites": {"Cu": {"Vzz_1e21_V_per_m2": -13.4, "asymmetry": 0.29, "isotope": "63Cu", "quadrupole_coupling_size_MHz": 71.3, "highest_NQR_line_MHz": 36.1}, "Au": {"Vzz_1e21_V_per_m2": -93.3, "asymmetry": 0.05, "Vzz_axis": "towards a neighbouring C", "isotope": "197Au", "quadrupole_coupling_size_MHz": 1234, "highest_NQR_line_MHz": 617}, "C1": {"Vzz_1e21_V_per_m2": 3.35, "asymmetry": 0.75}, "C2": {"Vzz_1e21_V_per_m2": 3.25, "asymmetry": 0.1}, "C3": {"Vzz_1e21_V_per_m2": 3.27, "asymmetry": 0.83}, "C4": {"Vzz_1e21_V_per_m2": 3.26, "asymmetry": 0.05}, "C5": {"Vzz_1e21_V_per_m2": 4.28, "asymmetry": 0.02}, "C6": {"Vzz_1e21_V_per_m2": -5.74, "asymmetry": 0.02}, "C7": {"Vzz_1e21_V_per_m2": -5.61, "asymmetry": 0.01}, "N1": {"Vzz_1e21_V_per_m2": -5.61, "asymmetry": 0.16, "isotope": "14N", "quadrupole_coupling_size_MHz": 2.77, "highest_NQR_line_MHz": 2.19}, "N2": {"Vzz_1e21_V_per_m2": -5.75, "asymmetry": 0.02, "isotope": "14N", "quadrupole_coupling_size_MHz": 2.84, "highest_NQR_line_MHz": 2.15}, "N3": {"Vzz_1e21_V_per_m2": -8.14, "asymmetry": 0.02, "isotope": "14N", "quadrupole_coupling_size_MHz": 4.02, "highest_NQR_line_MHz": 3.04}, "H1": {"Vzz_1e21_V_per_m2": 2.69, "asymmetry": 0.08, "isotope": "2H", "quadrupole_coupling_size_MHz": 0.186, "highest_NQR_line_MHz": 0.143}, "H2": {"Vzz_1e21_V_per_m2": 2.76, "asymmetry": 0.06, "isotope": "2H", "quadrupole_coupling_size_MHz": 0.191, "highest_NQR_line_MHz": 0.146}, "H3": {"Vzz_1e21_V_per_m2": 2.69, "asymmetry": 0.08, "isotope": "2H", "quadrupole_coupling_size_MHz": 0.186, "highest_NQR_line_MHz": 0.143}, "H4": {"Vzz_1e21_V_per_m2": 2.73, "asymmetry": 0.06, "isotope": "2H", "quadrupole_coupling_size_MHz": 0.189, "highest_NQR_line_MHz": 0.145}, "H5": {"Vzz_1e21_V_per_m2": 2.7, "asymmetry": 0.04, "isotope": "2H", "quadrupole_coupling_size_MHz": 0.187, "highest_NQR_line_MHz": 0.142}}}, "structure": {"cell": {"a": 7.236, "b": 13.611, "c": 8.166, "beta": 91.22}, "sites": [["Cu", "2a", 0, 0, 0], ["Au", "4e", 0.4533, 0.2511, 0.2337], ["C", "4e", 0.1153, 0.0869, 0.6923], ["C", "4e", 0.1864, 0.0914, 0.5361], ["C", "4e", 0.195, 0.5767, 0.2178], ["C", "4e", 0.27, 0.5775, 0.0634], ["C", "4e", 0.2649, 0.0078, 0.4701], ["C", "4e", 0.2679, 0.1629, 0.1312], ["C", "4e", 0.3564, 0.6652, 0.6595], ["N", "4e", 0.1185, 0.0042, 0.7805], ["N", "4e", 0.1584, 0.1097, 0.0755], ["N", "4e", 0.2406, 0.6184, 0.5972], ["H", "4e", 0.0508, 0.1499, 0.7487], ["H", "4e", 0.1773, 0.1594, 0.4676], ["H", "4e", 0.1939, 0.6415, 0.2948], ["H", "4e", 0.3288, 0.6448, 0.0163], ["H", "4e", 0.3189, 0.0083, 0.3474]], "relaxed_in": "r²SCAN+rVV10", "starting_structure": "a measured one from the Crystallography Open Database"}, "ground_state": {"method": "r²SCAN+rVV10", "program": "dft", "energy_above_hull_meV_per_atom": 299, "magnetic_order": "ferromagnetic", "kind_of_order_is_decided_in_this_method": false}, "notes_on_the_results": {"notes": ["Among the atoms of Au, Vzz lies along 2 different directions.", "By Löwdin's projections in the DFT code, Au's d orbitals hold 9.51 electrons, and dxy + dx²−y² − (dxz + dyz)/2 − dz² is +0.37, with z along the axis of Vzz. These counts move charge from anions to cations, so they compare only between sites with like neighbours, and to about 0.03 electron. A positive imbalance makes Vzz more positive, but uneven p orbitals, which aren't counted, often outweigh it.", "The gradient at Au is less sure than the known error says. Those of linear gold(I) were 11 to 38% too small, and those of square-planar gold(III) up to 1.9 mm/s off, most of all where the measured one is near zero.", "Where the asymmetry is near 1, Vzz's sign and axis say little.", "The remaining notes are on the crystal's structure and ground state.", "Its volume ends 6% smaller than in the measured structure from which it began. The calculation leaves out thermal and zero-point expansion.", "The magnetic order is undecided, since the lowest states are too close to rank with confidence. The spins lie 7.2 Å or more apart and hardly couple, so they would be paramagnetic at all but the lowest temperatures."]}, "run_times": {"this_property": ["r²SCAN+rVV10 single point with electric field gradients (66 atoms, 48 k-points, spin-polarised): 82 s on 16 vCPUs (Intel Xeon).", "r²SCAN+rVV10 single point (66 atoms, 48 k-points, spin-polarised): 1.8 min on 16 vCPUs (AMD EPYC).", "Together these used 50 vCPU-minutes."]}}